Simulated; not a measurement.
{"formula": "LiPdGeO4", "space_group": "Imma", "property": "magnetic ground state among collinear orders", "method": {"name": "r²SCAN", "program": "dft", "known_error": "On insulators without a U in our tests, it told rightly whether a magnet has a net moment or is an antiferromagnet in 124 of 135, missed measured ordered moments by 0.4 μB on average, and gave an order to 9 of 22 that really have none. Its competing phases and elements may have used any of our builds. Put on one zero, their energies agreed within 0.13 meV per atom in nine of ten, but about one magnetic run in fifty ended in another state."}, "notes": ["The moments are spins alone, and a site's is that within a sphere whose radius is about 0.4 of its atom's shortest bond.", "A label such as O1 counts that element's sites, in the structure's order."], "caution": "Some of these results are doubtful; see the notes after them.", "structure": {"cell": {"a": 5.684, "b": 5.929, "c": 8.916}, "sites": [["Li", "4e", 0, 0.25, 0.6166], ["Pd", "4a", 0, 0, 0], ["Ge", "4c", 0.25, 0.25, 0.25], ["O", "8h", 0, 0.035, 0.2538], ["O", "8i", 0.237, 0.25, 0.0352]], "relaxed_in": "r²SCAN", "starting_structure": "a calculated one from the Alexandria database"}, "values": {"magnetic_order": "antiferromagnetic", "kind_of_order_is_decided_in_this_method": true, "net_moment_μB_per_formula_unit": 0.0, "site_moments_μB": {"Pd": [0.5, -0.5], "O1": [0.14, -0.14]}, "list_of_orders": [{"order": "the ground state's order (spins opposed in none of the Pd–Pd pairs at 2.97 Å, all at 5.29 Å and none at 5.68 Å)", "energy_meV_per_magnetic_atom": -20}, {"order": "spins opposed in all of the Pd–Pd pairs at 2.97 Å, none at 5.29 Å and none at 5.68 Å", "energy_meV_per_magnetic_atom": -17.5}, {"order": "spins opposed in none of the Pd–Pd pairs at 2.97 Å, half at 5.29 Å and all at 5.68 Å", "energy_meV_per_magnetic_atom": -11.1}, {"order": "spins opposed in half of the Pd–Pd pairs at 2.97 Å, half at 5.29 Å and all at 5.68 Å", "energy_meV_per_magnetic_atom": -9.6}, {"order": "parallel spins", "energy_meV_per_magnetic_atom": 0}]}, "ground_state": {"method": "r²SCAN", "program": "dft", "energy_above_hull_meV_per_atom": 43}, "notes_on_the_results": {"notes": ["By their coarse meshes of k-points, the list's energies can be several meV off.", "Spins are parallel out to 2.96 Å, and opposed in all of the Pd–Pd pairs at 5.29 Å and in none at 5.68 Å. The spins form alternating (001) layers, 4.5 Å apart.", "This is the lowest state found from nine collinear starts. The list's distances and energies, per Pd, are from rougher runs with fewer k-points, on the structure relaxed from parallel spins. With the two compared states relaxed and with the full k-points, this state lies 20 meV per Pd below parallel spins. The list leaves out further states, from −9.3 up.", "Without a U, the gap in r²SCAN of a compound with moments on an open d shell can be several times too narrow."]}}